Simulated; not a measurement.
{"formula": "LaRhZn", "space_group": "P-62m", "property": "electric field gradients and quadrupole couplings", "method": {"name": "r²SCAN", "program": "dft", "known_error": "In our tests on 74 crystals, 83 quadrupole couplings of various elements lay typically 10% from the measured ones, and within 25% four times in five, though small ones can be far off."}, "notes": ["The gradients are for atoms at rest. Vzz is the tensor's principal value of largest size. A coupling is the size of eQVzz/h, for the isotope's tabulated quadrupole moment Q (Stone, IAEA, INDC(NDS)-0833, 2021). A site's number counts its element's sites in the structure's order."], "caution": "Some of these results are doubtful; see the notes after them.", "structure": {"cell": {"a": 7.274, "c": 4.06}, "sites": [["La", "3f", 0.4169, 0, 0], ["Rh", "1a", 0, 0, 0], ["Rh", "2d", "1/3", "2/3", 0.5], ["Zn", "3g", 0.7712, 0, 0.5]], "relaxed_in": "r²SCAN", "starting_structure": "a calculated one from the Alexandria database"}, "values": {"sites": {"La": {"Vzz_1e21_V_per_m2": 6.92, "asymmetry": 0.22, "Vzz_axis": "at right angles to c", "isotope": "139La", "quadrupole_coupling_size_MHz": 34.5, "highest_NQR_line_MHz": 7.36}, "Rh1": {"Vzz_1e21_V_per_m2": -1.53, "asymmetry": 0.0}, "Rh2": {"Vzz_1e21_V_per_m2": 8.22, "asymmetry": 0.0}, "Zn": {"Vzz_1e21_V_per_m2": 2.93, "asymmetry": 0.05, "isotope": "67Zn", "quadrupole_coupling_size_MHz": 8.66, "highest_NQR_line_MHz": 2.6}}}, "ground_state": {"method": "r²SCAN", "program": "dft", "energy_above_hull_meV_per_atom": 22, "magnetic_order": "none"}, "notes_on_the_results": {"notes": ["At Rh1, Rh2 and Zn, a coarser mesh of k-points may change the gradient by up to a quarter, or by 0.04 × 10²¹ V/m² where it is small.", "The remaining notes are on the crystal's structure and ground state.", "The crystal lies 22 meV per atom above another structure of this formula, one from the Materials Project in space group Pnma."]}, "run_times": {"this_property": ["r²SCAN single point with electric field gradients (9 atoms, 2,420 k-points): 22 s on 16 vCPUs (AMD EPYC).", "r²SCAN single point with electric field gradients (9 atoms, 1,296 k-points): 65 s on 4 vCPUs (AMD EPYC).", "Together these used 10 vCPU-minutes."]}}